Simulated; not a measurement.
{"subject": "A step of wet etching: the Si–O bond of Si(OSiH₃)₂(OH)–OH, attacked in water by F⁻, with 3 further water molecules", "context": "The cluster is a free molecule that stands for one site of SiO₂, with no lattice to hold it. The etchant is met in ammonium fluoride and buffered HF. Clusters and etchants are crossed systematically, so this needn't be a workable etch, and one step's rate isn't a film's etch rate.", "cluster_smiles": "O[Si:1](O[SiH3])(O[SiH3])[OH:2]", "etchant_smiles": "[F-:3]", "numbered_atoms": "1 is the centre, 2 leaves it, and 3 or an atom like it attacks. Protons on N, O, S and halogens are free to move, so the names are of the starting forms.", "total_charge": -1, "method": {"search": "A learned potential (OrbMol-v2), with a correction for the solvent that we fitted to DFT, searched at random for the complexes, intermediates and saddles, with protons passing directly or by way of the other molecules. It kept only paths on which the named etchant breaks the named bond, though a water may bind the centre too, and which leave the cluster's other bonds whole. So an attack by another of the molecules, on another bond or on a capping group may be faster. Most of that search ran on a quicker network that we taught to copy the potential, which then refined the lowest. All structures are closed shells, so no path by way of radicals, or of the solid's own electrons and holes, was searched.", "structures_and_vibrations": "B3LYP-D4 in PySCF, in a C-PCM continuum of water with SMD's radii (but at least 2 Å for metals), then converged the lowest candidates, followed each saddle downhill to both its ends by relaxations in short steps, and gave the vibrations, by differences of its forces. Its basis is def2-SVP on H to F, and def2-TZVP on heavier atoms without the main groups' f functions, with diffuse functions on N, chalcogens and halogens. Every structure, vibration and energy here is from DFT or beyond. ", "energies": "Final energies are single points by PySCF, in the def2-TZVPD basis with density fitting, in SMD's continuum of water at 25 °C, with SMD18's radii for Br and I and at least 2 Å for each metal. Elements past Kr have def2's scalar-relativistic core potentials, and there is no other relativity, no spin–orbit coupling and no counterpoise correction. The second continuum is C-PCM, with 1.2 times the van der Waals radii (1.32 Å for H, and at least 2.4 Å for metals) and no surface tensions. The values in a vacuum are on the same structures. There most ions with two or more negative charges don't bind their last electrons, which only the basis holds in. CCSD(T) is a composite estimate of its basis limit in a vacuum, with ωB97M-V's solvation energy added: Hartree–Fock in quadruple zeta, MP2's correlation extrapolated from triple and quadruple zeta (both by PySCF), and Psi4's DLPNO-CCSD(T) less its local MP2 in triple zeta, with its normal cut-offs, but for a tight one on pairs and looser ones on triples. The bases are jun-cc-pV(n+d)Z for H, B to F and Al to Cl, cc-pwCVnZ for the d block, and aug-cc-pwCVnZ less its highest diffuse shell for the heavier p block, with core potentials from Cu on. The d block's outer cores and the heavier p block's d shells are correlated, and other cores are frozen. On 14 small reactions of ours, the local approximation was 0.014 eV (0.6% of their mean size) from canonical CCSD(T) on average, and at most 0.04 eV (3%), and bound every complex a little too weakly.", "charges_and_bond_orders": "Charges, Wiberg's bond orders (both in intrinsic atomic orbitals) and frontier levels are ωB97M-V's in SMD. Atoms are numbered by their lines in that point's own structure, and angles are in degrees.", "free_energies": "A free energy adds to each method's energy the zero-point and thermal terms of a rigid rotor and harmonic oscillator, with Grimme's free-rotor entropy for soft modes, at 1 mol/L. Each state is the lowest arrangement that was found for it, with no symmetry number or entropy of conformers, so values are for one bond. Changes of conformer and of hydrogen bonds, the moves of protons away from an intermediate's centre or within the reactants' and products' complexes, and a metal's uptake of water are all taken to be fast.", "barriers_and_rates": "The barrier is the largest rise in free energy along the path, from the separate reactants, their complex, or any intermediate that is reached before that rise's top. B3LYP-D4, with estimated thermal terms, judges which minima off the path are so reached. But where such a minimum seemed deep enough to raise the barrier, and its way in lay within about 30 kJ/mol of that top, ωB97M-V at 25 °C settles it for all methods. Every method's barrier is along the path that is lowest by ωB97M-V, which needn't be its own lowest. Rates are Eyring's, with no tunnelling or recrossing. The continuum is that of pure water at 25 °C at every temperature, which is a rough stand-in for a hot or concentrated bath, and its own entropy is counted in the energy. Bringing molecules together costs a gas's entropy here, so a barrier from the separate reactants probably grows too fast with temperature, by roughly 15 kJ/mol in 100 K, and these rates give no reliable activation energy."}, "known_errors": "These calculations missed their check against measurements, in every method. On 31 measured rates of molecules in water, ωB97M-V's barriers are 13 kJ/mol (17%) off on average, which is over a hundredfold in rate. It orders 49 of 53 clearly different pairs of molecules' rates rightly, but its differences are about as far off as the measured ones are large. Against 19 etch rates of Si, Ge and their compounds, each taken as one site's barrier, it's 27 kJ/mol (30%) off, and orders only 16 of 21 clear pairs rightly, so it doesn't predict selectivities. Its 22 activation energies are 30 kJ/mol (51%) too low on average. No molecule tested an oxidation, fluoride's attack on Si, or any bond of Si or Ge but Si–O, and nothing tested HfO₂, ZrO₂, a low-k film or any III–V compound but AlN. For Si–O bonds, ωB97M-V's barriers are 13 kJ/mol (19%) too high on average for four methylsiloxanes with H₃O⁺ and OH⁻, but 30 (30%) too low against six etch rates of silica. In our own tests, three new searches in place of the one, with an earlier and less thorough way of following them up, moved 102 barriers by 4 kJ/mol (6%) on average, 13 of them by over 10, and by at most 26. Converging and vibrating the structures again in a triple-zeta basis on every atom moved 21 smaller cases' barriers by 1.2 kJ/mol (1.4%) on average, and by at most 4. The forces leave out the grid's response. Adding it, on a finer grid, moved 34 structures' free energies by 0.3 kJ/mol on average (0.4% of a typical barrier), and by at most 3.", "separate_reactants": {"about": "The zero of every level is the cluster alone at 1 mol/L, and the etchant together with its waters at 1 mol/L, each in the continuum.", "cluster": {"centre": "Si2", "centre's_charge": 1.96, "centre's_neighbours": [{"atoms": "Si2–O3", "group": "OH, which leaves", "length_ang": 1.636, "bond_order": 0.75, "charge": -0.91, "hydrogen_bonds_accepted": 0}, {"atoms": "Si2–O1", "group": "OH", "length_ang": 1.633, "bond_order": 0.76, "charge": -0.91, "hydrogen_bonds_accepted": 0, "angle_from_the_leaving_atom": 113}, {"atoms": "Si2–O4", "group": "O(Si)", "length_ang": 1.619, "bond_order": 0.72, "charge": -1.02, "hydrogen_bonds_accepted": 0, "angle_from_the_leaving_atom": 106}, {"atoms": "Si2–O6", "group": "O(Si)", "length_ang": 1.619, "bond_order": 0.73, "charge": -1.02, "hydrogen_bonds_accepted": 0, "angle_from_the_leaving_atom": 112}], "highest_filled_eV": -11.099, "lowest_empty_eV": 0.637, "imaginary_modes_counted_as_real_per_cm": ["16i"]}, "etchant_with_its_waters": {"molecules": "F⁻ + 3 H₂O", "highest_filled_eV": -11.043, "imaginary_modes_counted_as_real_per_cm": ["44i"]}}, "mechanism": "associative: the centre takes a new group, and the bond breaks afterwards", "lowest_path_found": [{"point": "the reactants' complex", "molecules": "Si₃H₈O₄ + F⁻ + 3 H₂O", "free_energy_at_25_C_kJ_per_mol": {"ωB97M-V": 18.7, "PBE0-D3(BJ)": 13.7, "r²SCAN-D4": 7.8, "LC-ωPBE-D3(BJ)": 23.9, "CCSD(T)": 24.0, "ωB97M-V in C-PCM": 11.6}, "energy_without_thermal_terms_by_ωB97M-V_kJ_per_mol": -61.4, "centre": "Si2", "centre's_charge": 1.93, "centre's_neighbours": [{"atoms": "Si2–O7", "group": "OH, which leaves", "length_ang": 1.626, "bond_order": 0.78, "charge": -0.94, "hydrogen_bonds_accepted": 0}, {"atoms": "Si2–O1", "group": "OH", "length_ang": 1.62, "bond_order": 0.8, "charge": -0.95, "hydrogen_bonds_accepted": 0, "angle_from_the_leaving_atom": 114}, {"atoms": "Si2–O3", "group": "O(Si)", "length_ang": 1.626, "bond_order": 0.72, "charge": -1.02, "hydrogen_bonds_accepted": 0, "angle_from_the_leaving_atom": 107}, {"atoms": "Si2–O5", "group": "O(Si)", "length_ang": 1.649, "bond_order": 0.68, "charge": -1.02, "hydrogen_bonds_accepted": 1, "angle_from_the_leaving_atom": 109}]}, {"point": "saddle 1", "what": "Between the two ends of its descents, Si2–F8 forms.", "unstable_mode_per_cm": "124i", "that_mode_mostly_changes": ["Si2–F8"], "free_energy_at_25_C_kJ_per_mol": {"ωB97M-V": 34.8, "PBE0-D3(BJ)": 44.2, "r²SCAN-D4": 30.9, "LC-ωPBE-D3(BJ)": 47.9, "CCSD(T)": 42.6, "ωB97M-V in C-PCM": 32.9}, "energy_without_thermal_terms_by_ωB97M-V_kJ_per_mol": -44.6, "centre": "Si2", "centre's_charge": 1.89, "centre's_neighbours": [{"atoms": "Si2–O7", "group": "OH, which leaves", "length_ang": 1.653, "bond_order": 0.74, "charge": -0.92, "hydrogen_bonds_accepted": 0}, {"atoms": "Si2–O1", "group": "OH", "length_ang": 1.646, "bond_order": 0.75, "charge": -0.93, "hydrogen_bonds_accepted": 0, "angle_from_the_leaving_atom": 121}, {"atoms": "Si2–O3", "group": "O(Si)", "length_ang": 1.654, "bond_order": 0.68, "charge": -1.02, "hydrogen_bonds_accepted": 0, "angle_from_the_leaving_atom": 117}, {"atoms": "Si2–O5", "group": "O(Si)", "length_ang": 1.687, "bond_order": 0.61, "charge": -1.04, "hydrogen_bonds_accepted": 0, "angle_from_the_leaving_atom": 95}, {"atoms": "Si2–F8", "group": "F", "length_ang": 2.132, "bond_order": 0.24, "charge": -0.63, "hydrogen_bonds_accepted": 2, "angle_from_the_leaving_atom": 84}]}, {"point": "intermediate 1", "what": "an adduct", "molecules": "Si₃H₈O₄F⁻ + 3 H₂O", "free_energy_at_25_C_kJ_per_mol": {"ωB97M-V": 25.4, "PBE0-D3(BJ)": 31.2, "r²SCAN-D4": 22.1, "LC-ωPBE-D3(BJ)": 35.6, "CCSD(T)": 28.3, "ωB97M-V in C-PCM": 18.9}, "energy_without_thermal_terms_by_ωB97M-V_kJ_per_mol": -61.8, "centre": "Si2", "centre's_charge": 1.9, "centre's_neighbours": [{"atoms": "Si2–O7", "group": "OH, which leaves", "length_ang": 1.688, "bond_order": 0.68, "charge": -0.88, "hydrogen_bonds_accepted": 1}, {"atoms": "Si2–O1", "group": "OH", "length_ang": 1.684, "bond_order": 0.68, "charge": -0.88, "hydrogen_bonds_accepted": 1, "angle_from_the_leaving_atom": 121}, {"atoms": "Si2–O3", "group": "O(Si)", "length_ang": 1.675, "bond_order": 0.65, "charge": -1.01, "hydrogen_bonds_accepted": 0, "angle_from_the_leaving_atom": 120}, {"atoms": "Si2–O5", "group": "O(Si)", "length_ang": 1.741, "bond_order": 0.55, "charge": -1.02, "hydrogen_bonds_accepted": 1, "angle_from_the_leaving_atom": 91}, {"atoms": "Si2–F8", "group": "F", "length_ang": 1.767, "bond_order": 0.46, "charge": -0.65, "hydrogen_bonds_accepted": 0, "angle_from_the_leaving_atom": 89}], "imaginary_modes_counted_as_real_per_cm": ["4i"]}, {"point": "saddle 2", "what": "Between the two ends of its descents, Si2–O7 breaks, H12 moves from O1 to O11 and H22 moves from O11 to O7.", "unstable_mode_per_cm": "146i", "that_mode_mostly_changes": ["Si2–O7"], "free_energy_at_25_C_kJ_per_mol": {"ωB97M-V": 87.6, "PBE0-D3(BJ)": 88.0, "r²SCAN-D4": 76.3, "LC-ωPBE-D3(BJ)": 97.8, "CCSD(T)": 95.1, "ωB97M-V in C-PCM": 76.9}, "energy_without_thermal_terms_by_ωB97M-V_kJ_per_mol": 6.2, "centre": "Si2", "centre's_charge": 1.93, "centre's_neighbours": [{"atoms": "Si2–O7", "group": "OH₂, which leaves", "length_ang": 2.254, "bond_order": 0.22, "charge": -0.76, "hydrogen_bonds_accepted": 0}, {"atoms": "Si2–O1", "group": "OH", "length_ang": 1.623, "bond_order": 0.82, "charge": -0.95, "hydrogen_bonds_accepted": 0, "angle_from_the_leaving_atom": 85}, {"atoms": "Si2–O3", "group": "O(Si)", "length_ang": 1.642, "bond_order": 0.69, "charge": -1.02, "hydrogen_bonds_accepted": 0, "angle_from_the_leaving_atom": 82}, {"atoms": "Si2–O5", "group": "O(Si)", "length_ang": 1.638, "bond_order": 0.7, "charge": -1.02, "hydrogen_bonds_accepted": 0, "angle_from_the_leaving_atom": 83}, {"atoms": "Si2–F8", "group": "F", "length_ang": 1.665, "bond_order": 0.54, "charge": -0.62, "hydrogen_bonds_accepted": 0, "angle_from_the_leaving_atom": 178}], "other_changing_bonds": [{"atoms": "O1–H12", "length_ang": 1.027, "bond_order": 0.64}, {"atoms": "O11–H12", "length_ang": 1.534, "bond_order": 0.2}]}, {"point": "the products' complex", "molecules": "Si₃H₆O₃F⁻ + 4 H₂O", "free_energy_at_25_C_kJ_per_mol": {"ωB97M-V": 25.6, "PBE0-D3(BJ)": 22.8, "r²SCAN-D4": 18.3, "LC-ωPBE-D3(BJ)": 32.1, "CCSD(T)": 23.9, "ωB97M-V in C-PCM": 23.3}, "energy_without_thermal_terms_by_ωB97M-V_kJ_per_mol": -44.8, "centre": "Si2", "centre's_charge": 1.94, "centre's_neighbours": [{"atoms": "Si2–O7", "group": "OH₂, which leaves", "length_ang": 3.704, "bond_order": 0, "charge": -0.86, "hydrogen_bonds_accepted": 0}, {"atoms": "Si2–O1", "group": "O", "length_ang": 1.577, "bond_order": 0.95, "charge": -1.05, "hydrogen_bonds_accepted": 3}, {"atoms": "Si2–O3", "group": "O(Si)", "length_ang": 1.634, "bond_order": 0.7, "charge": -1.02, "hydrogen_bonds_accepted": 0}, {"atoms": "Si2–O5", "group": "O(Si)", "length_ang": 1.632, "bond_order": 0.71, "charge": -1.02, "hydrogen_bonds_accepted": 0}, {"atoms": "Si2–F8", "group": "F", "length_ang": 1.625, "bond_order": 0.6, "charge": -0.6, "hydrogen_bonds_accepted": 0}]}], "barrier": {"at_25_C_kJ_per_mol": {"ωB97M-V": 87.6, "PBE0-D3(BJ)": 88.0, "r²SCAN-D4": 76.3, "LC-ωPBE-D3(BJ)": 97.8, "CCSD(T)": 95.1, "ωB97M-V in C-PCM": 76.9}, "range_over_the_methods_kJ_per_mol": 21.5, "that_range_as_percent_of_ωB97M-V's_barrier": 25, "by_ωB97M-V_it_runs": "from the separate reactants to saddle 2", "its_parts_by_ωB97M-V_kJ_per_mol": {"energy_in_a_vacuum": -82.8, "the_continuum": 89.0, "zero_point_energy": 13.3, "thermal_enthalpy": -8.4, "minus_T_times_entropy": 76.4}, "the_same_rise_by_the_structures'_B3LYP-D4_kJ_per_mol": 97.4}, "rates": [{"celsius": 25, "barrier_by_ωB97M-V_kJ_per_mol": 87.6, "log10_of_the_rate_per_second_with_1_mol_per_L_of_etchant": {"ωB97M-V": -2.6, "PBE0-D3(BJ)": -2.6, "r²SCAN-D4": -0.6, "LC-ωPBE-D3(BJ)": -4.3, "CCSD(T)": -3.9, "ωB97M-V in C-PCM": -0.7}, "log10_of_the_dilute_rate_constant_from_the_separate_reactants_by_ωB97M-V_L_per_mol_s": -2.6}, {"celsius": 80, "barrier_by_ωB97M-V_kJ_per_mol": 100.7, "log10_of_the_rate_per_second_with_1_mol_per_L_of_etchant": {"ωB97M-V": -2.0, "PBE0-D3(BJ)": -2.1, "r²SCAN-D4": -0.4, "LC-ωPBE-D3(BJ)": -3.5, "CCSD(T)": -3.1, "ωB97M-V in C-PCM": -0.4}}], "another_path": {"mechanism": "associative: the centre takes a new group, and the bond breaks afterwards", "points": ["the reactants' complex", "saddle 1", "intermediate 1", {"point": "saddle 3", "what": "Between the two ends of its descents, H19 moves from O10 to O7 and H25 moves from O11 to O10.", "unstable_mode_per_cm": "948i", "that_mode_mostly_changes": ["O11–H25", "O10–H25"], "free_energy_at_25_C_kJ_per_mol": {"ωB97M-V": 87.3, "PBE0-D3(BJ)": 85.4, "r²SCAN-D4": 67.6, "LC-ωPBE-D3(BJ)": 94.4, "CCSD(T)": 97.0, "ωB97M-V in C-PCM": 79.6}, "energy_without_thermal_terms_by_ωB97M-V_kJ_per_mol": 9.9, "note": "By ωB97M-V, with the thermal terms, it lies under a neighbouring minimum, and so is no barrier from that side.", "centre": "Si2", "centre's_charge": 1.9, "centre's_neighbours": [{"atoms": "Si2–O7", "group": "OH₂, which leaves", "length_ang": 1.889, "bond_order": 0.41, "charge": -0.74, "hydrogen_bonds_accepted": 0}, {"atoms": "Si2–O1", "group": "OH", "length_ang": 1.649, "bond_order": 0.77, "charge": -0.94, "hydrogen_bonds_accepted": 0, "angle_from_the_leaving_atom": 93}, {"atoms": "Si2–O3", "group": "O(Si)", "length_ang": 1.662, "bond_order": 0.67, "charge": -1.03, "hydrogen_bonds_accepted": 0, "angle_from_the_leaving_atom": 86}, {"atoms": "Si2–O5", "group": "O(Si)", "length_ang": 1.663, "bond_order": 0.67, "charge": -1.03, "hydrogen_bonds_accepted": 0, "angle_from_the_leaving_atom": 86}, {"atoms": "Si2–F8", "group": "F", "length_ang": 1.721, "bond_order": 0.48, "charge": -0.63, "hydrogen_bonds_accepted": 0, "angle_from_the_leaving_atom": 176}], "other_changing_bonds": [{"atoms": "O7–H19", "length_ang": 1.051, "bond_order": 0.61}, {"atoms": "O10–H19", "length_ang": 1.478, "bond_order": 0.23}, {"atoms": "O10–H25", "length_ang": 1.206, "bond_order": 0.44}, {"atoms": "O11–H25", "length_ang": 1.222, "bond_order": 0.43}]}, {"point": "intermediate 2", "what": "an adduct", "molecules": "Si₃H₉O₄F + OH⁻ + 2 H₂O", "free_energy_at_25_C_kJ_per_mol": {"ωB97M-V": 89.6, "PBE0-D3(BJ)": 90.0, "r²SCAN-D4": 74.7, "LC-ωPBE-D3(BJ)": 98.5, "CCSD(T)": 98.2, "ωB97M-V in C-PCM": 81.7}, "energy_without_thermal_terms_by_ωB97M-V_kJ_per_mol": 3.1, "centre": "Si2", "centre's_charge": 1.9, "centre's_neighbours": [{"atoms": "Si2–O7", "group": "OH₂, which leaves", "length_ang": 1.934, "bond_order": 0.38, "charge": -0.72, "hydrogen_bonds_accepted": 0}, {"atoms": "Si2–O1", "group": "OH", "length_ang": 1.637, "bond_order": 0.79, "charge": -0.95, "hydrogen_bonds_accepted": 0, "angle_from_the_leaving_atom": 93}, {"atoms": "Si2–O3", "group": "O(Si)", "length_ang": 1.66, "bond_order": 0.67, "charge": -1.03, "hydrogen_bonds_accepted": 0, "angle_from_the_leaving_atom": 85}, {"atoms": "Si2–O5", "group": "O(Si)", "length_ang": 1.661, "bond_order": 0.67, "charge": -1.03, "hydrogen_bonds_accepted": 0, "angle_from_the_leaving_atom": 85}, {"atoms": "Si2–F8", "group": "F", "length_ang": 1.716, "bond_order": 0.49, "charge": -0.63, "hydrogen_bonds_accepted": 0, "angle_from_the_leaving_atom": 175}]}, {"point": "saddle 4", "what": "Between the two ends of its descents, Si2–O7 breaks and H12 moves from O1 to O9.", "unstable_mode_per_cm": "774i", "that_mode_mostly_changes": ["O9–H12", "O1–H12"], "free_energy_at_25_C_kJ_per_mol": {"ωB97M-V": 86.6, "PBE0-D3(BJ)": 87.9, "r²SCAN-D4": 71.8, "LC-ωPBE-D3(BJ)": 96.9, "CCSD(T)": 96.5, "ωB97M-V in C-PCM": 80.9}, "energy_without_thermal_terms_by_ωB97M-V_kJ_per_mol": 12.1, "note": "By ωB97M-V, with the thermal terms, it lies under a neighbouring minimum, and so is no barrier from that side.", "centre": "Si2", "centre's_charge": 1.88, "centre's_neighbours": [{"atoms": "Si2–O7", "group": "OH₂, which leaves", "length_ang": 2.078, "bond_order": 0.29, "charge": -0.72, "hydrogen_bonds_accepted": 0}, {"atoms": "Si2–O1", "group": "O", "length_ang": 1.6, "bond_order": 0.92, "charge": -1.04, "hydrogen_bonds_accepted": 1, "angle_from_the_leaving_atom": 91}, {"atoms": "Si2–O3", "group": "O(Si)", "length_ang": 1.663, "bond_order": 0.66, "charge": -1.03, "hydrogen_bonds_accepted": 0, "angle_from_the_leaving_atom": 82}, {"atoms": "Si2–O5", "group": "O(Si)", "length_ang": 1.663, "bond_order": 0.66, "charge": -1.03, "hydrogen_bonds_accepted": 0, "angle_from_the_leaving_atom": 82}, {"atoms": "Si2–F8", "group": "F", "length_ang": 1.715, "bond_order": 0.49, "charge": -0.63, "hydrogen_bonds_accepted": 0, "angle_from_the_leaving_atom": 171}], "other_changing_bonds": [{"atoms": "O1–H12", "length_ang": 1.214, "bond_order": 0.42}, {"atoms": "O9–H12", "length_ang": 1.205, "bond_order": 0.44}]}, "the products' complex"], "barrier_at_25_C_kJ_per_mol": {"ωB97M-V": 89.6, "PBE0-D3(BJ)": 90.0, "r²SCAN-D4": 74.7, "LC-ωPBE-D3(BJ)": 98.5, "CCSD(T)": 98.2, "ωB97M-V in C-PCM": 81.7}}, "net_reaction": {"about": "That bond's reaction with the neutral reagent, between separate molecules in the continuum with no explicit water, each at 1 mol/L but for water, which is pure. Against eight measured equilibria, ωB97M-V's net reactions are 28 kJ/mol (109%) too favourable for the four in which HF replaces a borate's OH, and 6 (47%) off on average for the rest. Against the NBS tables (Wagman et al., J. Phys. Chem. Ref. Data 11, Suppl. 2, 1982), ωB97M-V in SMD hydrates a lone HF 14 kJ/mol (43%) too weakly, and a water 4 kJ/mol (16%) too strongly, which by itself makes the side with HF too high.", "smiles": "F + O[Si](O)(O[SiH3])O[SiH3] >> O + O[Si](F)(O[SiH3])O[SiH3]", "free_energy_at_25_C_kJ_per_mol": {"ωB97M-V": -30.9, "PBE0-D3(BJ)": -29.8, "r²SCAN-D4": -32.9, "LC-ωPBE-D3(BJ)": -29.9, "CCSD(T)": -32.2, "ωB97M-V in C-PCM": -28.4}, "energy_without_thermal_terms_by_ωB97M-V_kJ_per_mol": -40.3}, "starts_in_the_search": 8716, "series": ["Si–OH, with OH or OSiH₃ on the centre, in which what changes is the number of OSiH₃ groups on the centre", "Si(OSiH₃)₂(OH)–OH with each etchant"], "structures_ang": {"the separate cluster": ["O -2.441 0.734 0.450", "Si -0.810 0.674 0.385", "O -0.113 2.071 0.872", "O -0.294 0.429 -1.129", "Si 0.935 0.482 -2.228", "O -0.396 -0.566 1.340", "Si 0.429 -1.984 1.510", "H -2.897 1.464 0.005", "H -0.295 2.407 1.763", "H 0.892 1.777 -2.947", "H 2.237 0.339 -1.533", "H 0.745 -0.633 -3.183", "H 1.373 -1.848 2.644", "H 1.174 -2.278 0.263", "H -0.540 -3.069 1.789"], "the reactants' complex": ["O 0.273 -1.492 -0.280", "Si -0.225 -0.398 0.806", "O -0.945 -1.184 2.034", "Si -1.657 -2.579 2.543", "O -1.334 0.602 0.109", "Si -2.886 1.124 0.352", "O 0.967 0.497 1.456", "F 1.326 -0.696 -2.421", "O 3.660 -0.040 -1.497", "O 0.250 1.690 -2.179", "O 2.297 2.039 -0.281", "H 0.698 -1.192 -1.153", "H -2.417 -2.275 3.777", "H -2.577 -3.093 1.500", "H -0.620 -3.598 2.833", "H -3.790 -0.039 0.523", "H -3.280 1.905 -0.841", "H -2.952 1.979 1.561", "H 1.487 1.098 0.849", "H 2.799 -0.329 -1.915", "H 4.235 0.206 -2.236", "H -0.452 1.495 -1.533", "H 0.645 0.797 -2.369", "H 1.587 2.108 -0.962", "H 2.913 1.375 -0.676"], "saddle 1": ["O 0.659 -1.471 -0.404", "Si -0.791 -0.886 0.110", "O -1.472 0.347 -0.758", "Si -1.293 1.980 -0.833", "O -1.735 -2.147 -0.494", "Si -1.619 -3.193 -1.741", "O -1.282 -1.061 1.678", "F 0.383 0.710 0.897", "O -0.319 1.138 3.365", "O 2.535 2.126 0.460", "O 3.240 -0.443 -0.223", "H 1.494 -0.975 -0.252", "H -2.304 2.445 -1.820", "H 0.041 2.390 -1.331", "H -1.584 2.650 0.457", "H -1.199 -2.514 -2.996", "H -2.954 -3.805 -1.962", "H -0.649 -4.284 -1.458", "H -0.984 -0.391 2.320", "H 0.030 1.170 2.440", "H -1.010 1.817 3.395", "H 2.376 2.714 -0.294", "H 3.146 0.526 -0.062", "H 1.667 1.670 0.614", "H 3.624 -0.515 -1.110"], "intermediate 1": ["O -0.744 -1.188 -1.150", "Si 0.542 -0.232 -0.630", "O 1.916 -0.968 -0.018", "Si 3.302 -1.575 -0.655", "O -0.152 -0.108 0.962", "Si 0.396 -0.754 2.364", "O 0.504 1.446 -0.807", "F 1.230 -0.342 -2.255", "O -3.405 -0.739 -0.455", "O -1.542 3.248 -0.447", "O -2.509 1.281 1.291", "H -0.673 -1.436 -2.083", "H 4.098 -2.109 0.479", "H 3.035 -2.682 -1.606", "H 4.101 -0.527 -1.338", "H 0.557 -2.229 2.297", "H -0.630 -0.457 3.398", "H 1.678 -0.155 2.817", "H 0.875 1.727 -1.657", "H -3.271 0.003 0.174", "H -2.484 -0.954 -0.725", "H -0.807 2.604 -0.596", "H -2.008 3.295 -1.295", "H -2.350 2.065 0.721", "H -1.658 0.787 1.215"], "saddle 2": ["O 1.202 -1.032 1.471", "Si -0.288 -0.393 1.518", "O -1.393 -0.801 0.374", "Si -2.719 -1.762 0.226", "O -0.549 1.029 2.288", "Si -0.449 2.646 1.992", "O 0.436 0.961 -0.131", "F -0.874 -1.365 2.737", "O 2.126 -0.753 -2.826", "O -0.416 0.230 -2.685", "O 2.734 -0.157 -0.376", "H 1.887 -0.709 0.777", "H -2.378 -3.180 0.496", "H -3.788 -1.331 1.161", "H -3.202 -1.631 -1.168", "H -1.308 3.059 0.858", "H -0.953 3.308 3.222", "H 0.947 3.087 1.769", "H -0.021 0.744 -0.976", "H 2.201 -1.715 -2.915", "H 2.438 -0.543 -1.879", "H 1.401 0.689 -0.295", "H 0.471 -0.201 -2.802", "H 3.547 0.318 -0.152", "H -1.053 -0.500 -2.684"], "the products' complex": ["O 0.261 0.765 0.393", "Si -0.870 1.092 -0.655", "O -0.665 0.380 -2.111", "Si 0.304 -0.643 -2.965", "O -2.383 0.744 -0.152", "Si -3.315 0.227 1.102", "O -0.141 1.427 2.961", "F -0.921 2.679 -1.001", "O 2.829 1.007 -0.278", "O 3.090 -1.788 -0.080", "O 0.499 -1.832 1.018", "H 2.844 1.294 -1.203", "H 1.667 -0.072 -3.092", "H 0.383 -1.959 -2.290", "H -0.293 -0.807 -4.311", "H -4.522 -0.421 0.538", "H -2.568 -0.747 1.934", "H -3.718 1.382 1.939", "H 0.014 1.182 2.008", "H 1.858 0.961 -0.040", "H -0.530 0.633 3.355", "H 2.208 -1.930 0.330", "H 3.114 -0.813 -0.205", "H 0.471 -1.899 1.983", "H 0.385 -0.860 0.823"], "saddle 3": ["O 1.252 -0.758 0.492", "Si -0.329 -0.309 0.620", "O -1.494 -1.127 -0.237", "Si -2.437 -2.439 0.075", "O -0.738 1.043 1.498", "Si -1.188 1.292 3.060", "O -0.223 0.841 -0.875", "F -0.538 -1.327 1.992", "O 1.929 2.455 -0.660", "O 0.730 -0.214 -2.954", "O 2.705 0.117 -1.605", "H 1.810 -0.436 -0.267", "H -3.348 -2.194 1.220", "H -3.253 -2.682 -1.140", "H -1.621 -3.647 0.350", "H -0.123 0.886 4.011", "H -1.430 2.748 3.212", "H -2.439 0.565 3.389", "H 0.065 0.369 -1.770", "H 1.998 3.161 -1.319", "H 2.402 1.667 -1.057", "H 0.447 1.568 -0.757", "H 0.519 -1.158 -3.010", "H 3.524 -0.305 -1.897", "H 1.779 -0.116 -2.368"], "intermediate 2": ["O 0.954 1.143 0.127", "Si -0.500 0.484 -0.233", "O -0.781 -0.114 -1.756", "Si -1.422 0.516 -3.134", "O -1.613 0.225 0.972", "Si -2.840 1.124 1.601", "O 0.106 -1.306 0.177", "F -1.176 2.010 -0.629", "O 2.946 -0.295 0.980", "O 1.276 -1.439 2.551", "O 2.427 -1.870 -0.974", "H 1.738 0.587 0.461", "H -1.369 -0.551 -4.162", "H -2.836 0.922 -2.938", "H -0.642 1.683 -3.616", "H -3.889 1.396 0.588", "H -2.347 2.411 2.152", "H -3.434 0.330 2.704", "H 0.411 -1.407 1.129", "H 2.793 -1.238 -0.256", "H 3.779 0.145 1.198", "H 2.034 -0.954 2.062", "H 0.924 -0.800 3.188", "H 2.564 -1.414 -1.818", "H 0.897 -1.589 -0.373"], "saddle 4": ["O 1.002 1.106 0.167", "Si -0.462 0.583 -0.211", "O -0.769 -0.055 -1.716", "Si -1.431 0.543 -3.095", "O -1.591 0.287 0.973", "Si -2.879 1.131 1.546", "O 0.076 -1.381 0.204", "F -1.143 2.104 -0.612", "O 2.896 -0.196 0.918", "O 1.342 -1.484 2.622", "O 2.459 -1.946 -1.013", "H 1.959 0.463 0.545", "H -1.397 -0.546 -4.102", "H -2.841 0.957 -2.887", "H -0.660 1.698 -3.618", "H -3.893 1.362 0.488", "H -2.470 2.438 2.119", "H -3.491 0.313 2.622", "H 0.397 -1.469 1.138", "H 2.803 -1.279 -0.350", "H 3.650 0.388 1.078", "H 2.041 -0.963 2.129", "H 0.981 -0.870 3.279", "H 2.565 -1.524 -1.879", "H 0.853 -1.659 -0.346"]}, "run_times": ["search by a learned potential (OrbMol-v2) plus a model of solvation (25 atoms): 609 s on 32 vCPUs (Intel Xeon).", "convergence of saddles, with the descents to their ends, by B3LYP-D4 in C-PCM water, in PySCF, 4 runs (25 atoms): 612 to 924 s each on 8 vCPUs (AMD EPYC).", "relaxation of the lowest candidates by B3LYP-D4 in C-PCM water, in PySCF, 5 runs (25 atoms): 40 to 626 s each on 8 vCPUs (AMD EPYC).", "vibrations by B3LYP-D4 in C-PCM water, in PySCF, 10 runs (14 to 25 atoms): 130 to 935 s each on 16 vCPUs (AMD EPYC, Intel Xeon).", "search by a learned potential (OrbMol-v2) plus a model of solvation, 3 runs (10 to 15 atoms): 109 to 170 s each on 16 vCPUs (AMD EPYC, Intel Xeon).", "relaxation of the lowest candidates by B3LYP-D4 in C-PCM water, in PySCF, 5 runs (2 to 15 atoms): 12 to 327 s each on 4 vCPUs (AMD EPYC, Intel Xeon).", "vibrations by B3LYP-D4 in C-PCM water, in PySCF, 3 runs (2 to 10 atoms): 7 to 75 s each on 4 vCPUs (AMD EPYC, Intel Xeon).", "search by a learned potential (OrbMol-v2) plus a model of solvation, 2 runs (2 to 3 atoms): 10 to 11 s each on 4 vCPUs (AMD EPYC).", "def2-TZVPD single points in PySCF, in four functionals in SMD water, and in ωB97M-V also in C-PCM and a vacuum, 13 runs (2 to 25 atoms): 11 to 1,536 s each on 4 vCPUs (AMD EPYC, Intel Xeon)."]}